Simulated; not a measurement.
{"series": "cyclo[C(CHCH)CHCHCHCH]* → CHCHCHCHCCHCH*, on the clean faces of conductors", "what_changes": "the face", "about": "These values are gathered from the members' own records, and the series may have further members that aren't given here. A pair of members is compared in the methods that have both. The methods disagree on it if two put it in opposite orders, each by more than any stated margin, and it's otherwise too close to tell if one is within that margin. Signs are counted likewise. A percentage is null where the mean size is within the margin. Agreement between methods doesn't show that they're right.", "quantities": [{"quantity": "the reaction's energy, in eV", "methods_and_checks": ["Plane-wave PAW DFT. rev-vdW-DF2 made the structures and vibrations, from starts that learned potentials proposed, and r²SCAN+rVV10, optB88-vdW and RPBE are single points on those structures. optB88-vdW is close kin to rev-vdW-DF2, so their agreement shows little, and RPBE has no dispersion, so it binds large fragments too weakly. A star marks what is adsorbed. Each fragment is alone in its cell on a clean face, where a film that grows is crowded and rough. Energies are electronic, with no zero-point energy unless they say so. Against 9 binding energies of H, O and small molecules on Ru, Rh and Ir, derived from measurements, the mean absolute error was 0.33 eV (29% of the mean size) in rev-vdW-DF2, 0.49 (43%) in r²SCAN+rVV10, 0.33 (29%) in optB88-vdW and 0.29 (25%) in RPBE. In rev-vdW-DF2, all of them were too strong. RPBE's error is mostly that of NH₃ and two alkanes, which it binds too weakly or not at all. In rev-vdW-DF2, 7 differences between them of over 0.2 eV (0.61 on average) were 25% off, and 100% had the right sign. So rev-vdW-DF2 missed our pass mark (0.2 eV and 25%, with differences under 50% off and 85% right in sign). Trends between faces are barely tested. No measured case had a halogen, a precursor or a large ligand, or was on Mo or a compound."], "members": [{"member": "NiSi(010)", "rev-vdW-DF2": 0.2, "r²SCAN+rVV10": 0.15, "optB88-vdW": -0.01, "RPBE": -0.05}, {"member": "Rh(100)", "rev-vdW-DF2": 0.38, "r²SCAN+rVV10": 0.31, "optB88-vdW": 0.37, "RPBE": 0.39}], "agreement": {"margin": 0.05, "all methods but RPBE": {"on_each_member's_sign": {"agree": 1, "disagree": 0, "too_close_to_tell": 1}, "on_each_pair's_order": {"agree": 1, "disagree": 0}}, "all methods": {"on_each_member's_sign": {"agree": 1, "disagree": 0, "too_close_to_tell": 1}, "on_each_pair's_order": {"agree": 1, "disagree": 0}}, "r²SCAN+rVV10 against rev-vdW-DF2": {"on_each_member's_sign": {"agree": 2, "disagree": 0}, "on_each_pair's_order": {"agree": 1, "disagree": 0}, "mean_difference": -0.06, "mean_absolute_difference_as_percent_of_the_mean_size": 20.7, "mean_absolute_difference_in_changes_between_members_as_percent_of_their_mean_size": 11.1}, "optB88-vdW against rev-vdW-DF2": {"on_each_member's_sign": {"agree": 1, "disagree": 0, "too_close_to_tell": 1}, "on_each_pair's_order": {"agree": 1, "disagree": 0}, "mean_difference": -0.11, "mean_absolute_difference_as_percent_of_the_mean_size": 37.9, "mean_absolute_difference_in_changes_between_members_as_percent_of_their_mean_size": 111.1}, "RPBE against rev-vdW-DF2": {"on_each_member's_sign": {"agree": 1, "disagree": 0, "too_close_to_tell": 1}, "on_each_pair's_order": {"agree": 1, "disagree": 0}, "mean_difference": -0.12, "mean_absolute_difference_as_percent_of_the_mean_size": 44.8, "mean_absolute_difference_in_changes_between_members_as_percent_of_their_mean_size": 144.4}}}, {"quantity": "the barrier, as the rise from the reactants to the highest of them, the top and the products, in eV", "methods_and_checks": ["Plane-wave PAW DFT. rev-vdW-DF2 made the structures and vibrations, from starts that learned potentials proposed, and r²SCAN+rVV10, optB88-vdW and RPBE are single points on those structures. optB88-vdW is close kin to rev-vdW-DF2, so their agreement shows little, and RPBE has no dispersion, so it binds large fragments too weakly. A star marks what is adsorbed. Each fragment is alone in its cell on a clean face, where a film that grows is crowded and rough. Energies are electronic, with no zero-point energy unless they say so. Against 15 barriers of small molecules on Ru, Rh, Ir and NiAl, derived from measurements (three are those of functionals that match molecular beams, one of them RPBE), the mean absolute error was 0.41 eV (46% of the mean size) in rev-vdW-DF2, 0.50 (55%) in r²SCAN+rVV10, 0.35 (39%) in optB88-vdW and 0.16 (18%) in RPBE. On average rev-vdW-DF2 put the 7 from the gas 0.56 eV (77%) too low, the 5 splittings on the surface 0.29 eV (31%) too low and the 3 recombinations 0.28 eV (22%) too high. In rev-vdW-DF2, 29 differences between them of over 0.2 eV (0.87 on average) were 58% off, and 86% had the right sign. So rev-vdW-DF2 missed our pass mark (0.2 eV and 25%, with differences under 50% off and 85% right in sign). RPBE met it. Trends between faces are barely tested. No measured case had a halogen, a precursor or a large ligand, or was on Mo or a silicide."], "members": [{"member": "NiSi(010)", "rev-vdW-DF2": 1.14, "r²SCAN+rVV10": 1.2, "optB88-vdW": 1.1, "RPBE": 1.09}, {"member": "Rh(100)", "rev-vdW-DF2": 1.03, "r²SCAN+rVV10": 1.04, "optB88-vdW": 1.08, "RPBE": 1.07}], "agreement": {"margin": 0.05, "all methods but RPBE": {"on_each_member's_sign": {"agree": 2, "disagree": 0}, "on_each_pair's_order": {"agree": 0, "disagree": 0, "too_close_to_tell": 1}}, "all methods": {"on_each_member's_sign": {"agree": 2, "disagree": 0}, "on_each_pair's_order": {"agree": 0, "disagree": 0, "too_close_to_tell": 1}}, "r²SCAN+rVV10 against rev-vdW-DF2": {"on_each_member's_sign": {"agree": 2, "disagree": 0}, "on_each_pair's_order": {"agree": 1, "disagree": 0}, "mean_difference": 0.035, "mean_absolute_difference_as_percent_of_the_mean_size": 3.2, "mean_absolute_difference_in_changes_between_members_as_percent_of_their_mean_size": 45.5}, "optB88-vdW against rev-vdW-DF2": {"on_each_member's_sign": {"agree": 2, "disagree": 0}, "on_each_pair's_order": {"agree": 0, "disagree": 0, "too_close_to_tell": 1}, "mean_difference": 0.005, "mean_absolute_difference_as_percent_of_the_mean_size": 4.1, "mean_absolute_difference_in_changes_between_members_as_percent_of_their_mean_size": 81.8}, "RPBE against rev-vdW-DF2": {"on_each_member's_sign": {"agree": 2, "disagree": 0}, "on_each_pair's_order": {"agree": 0, "disagree": 0, "too_close_to_tell": 1}, "mean_difference": -0.005, "mean_absolute_difference_as_percent_of_the_mean_size": 4.1, "mean_absolute_difference_in_changes_between_members_as_percent_of_their_mean_size": 81.8}}}]}